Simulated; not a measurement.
{"formula": "BeSnAs2", "space_group": "I-42d", "property": "Seebeck coefficient against doping and temperature", "of": {"carriers": "electrons"}, "method": {"name": "Boltzmann equation at a constant relaxation time, on HSE06's bands with spin–orbit coupling, as our own script fitted them to its levels and r²SCAN's", "program": "The DFT code and BoltzTraP2 26.3.1", "known_error": "In our tests on 16 doped crystals with gaps under 1 eV in r²SCAN, it missed 66 measured coefficients by 20 μV/K in the median, and nine in ten by under 70."}, "notes": ["Each mass is that of one parabolic band with as many electrons and the same conductivity or Seebeck coefficient.", "The values without an axis are for grains of all orientations side by side.", "While one sign of carrier conducts, the coefficient depends on how the relaxation time changes with energy, and not on its length. The second set of values has scattering in proportion to the density of states, which in doped crystals missed measurements by more, nearly always falling short, and sometimes had the wrong sign.", "Doping only moves the Fermi level in the static crystal's bands, which is crude at 10²¹ per cm³. Phonon drag and polarons are left out, and whether the crystal can be so doped or so heated isn't calculated.", "The remaining notes are on the crystal's structure and ground state.", "With spin–orbit coupling a gap in r²SCAN is usually too narrow, so it needn't be nearer the real one than the gap without."], "structure": {"cell": {"a": 5.613, "c": 11.295}, "sites": [["Be", "4a", 0, 0, 0], ["Sn", "4b", 0, 0, 0.5], ["As", "8d", 0.1974, 0.25, 0.125]], "relaxed_in": "r²SCAN", "starting_structure": "a calculated one from the Materials Project"}, "values": {"net_doping_per_cm3": [1e+18, 1e+19, 1e+20, 1e+21], "seebeck_coefficient_microvolt_per_K": {"300 K": [-443, -250, -94, -52], "600 K": [-555, -359, -188, -98], "900 K": [-643, -448, -265, -137]}, "seebeck_coefficient_with_scattering_by_density_of_states_microvolt_per_K": {"300 K": [-393, -200, -45, -18], "600 K": [-477, -281, -102, -32], "900 K": [-536, -342, -156, -50]}, "seebeck_coefficient_by_axis_microvolt_per_K": {"a": {"300 K": [-444, -250, -94, -49], "600 K": [-553, -357, -184, -94], "900 K": [-637, -442, -259, -132]}, "c": {"300 K": [-437, -243, -93, -72], "600 K": [-584, -390, -235, -130], "900 K": [-701, -509, -328, -170]}}, "conductivity_over_relaxation_time_1e18_per_ohm_m_s": {"300 K": [0.087, 0.86, 7.6, 61], "600 K": [0.076, 0.76, 7.0, 61], "900 K": [0.069, 0.69, 6.6, 59]}, "conductivity_over_relaxation_time_by_axis_1e18_per_ohm_m_s": {"a": {"300 K": [0.12, 1.2, 11, 80], "600 K": [0.11, 1.1, 9.8, 79], "900 K": [0.094, 0.94, 9.0, 77]}, "c": {"300 K": [0.017, 0.17, 1.4, 23], "600 K": [0.016, 0.16, 1.6, 24], "900 K": [0.018, 0.18, 1.9, 25]}}, "undoped_seebeck_coefficient_microvolt_per_K": {"600 K": -63, "900 K": -39}, "undoped_seebeck_coefficient_with_scattering_by_density_of_states_microvolt_per_K": {"600 K": 308, "900 K": 184}, "undoped_seebeck_coefficient_by_axis_microvolt_per_K": {"a": {"600 K": -238, "900 K": -161}, "c": {"600 K": 734, "900 K": 469}}, "undoped_conductivity_over_relaxation_time_1e18_per_ohm_m_s": {"600 K": 3.5e-05, "900 K": 0.0038}, "undoped_conductivity_over_relaxation_time_by_axis_1e18_per_ohm_m_s": {"a": {"600 K": 4.3e-05, "900 K": 0.0046}, "c": {"600 K": 1.9e-05, "900 K": 0.0022}}, "undoped_carriers_of_each_sign_per_cm3": {"600 K": 240000000000000.0, "900 K": 2.8e+16}, "fermi_level_above_the_conduction_band_bottom_eV": {"300 K": [-0.07, 0.0, 0.1, 0.33], "600 K": [-0.2, -0.08, 0.07, 0.32], "900 K": [-0.36, -0.18, 0.02, 0.29]}, "conductivity_mass_in_electron_masses": {"300 K": [0.32, 0.33, 0.37, 0.46], "600 K": [0.37, 0.37, 0.4, 0.47], "900 K": [0.41, 0.41, 0.43, 0.47]}, "seebeck_mass_in_electron_masses": {"300 K": [0.68, 0.68, 0.72, 1.7], "600 K": [0.8, 0.81, 0.93, 1.8], "900 K": [1.1, 1.1, 1.2, 1.8]}, "highest_power_factor_over_relaxation_time_1e10_W_per_m_K2_s": {"300 K": 16, "600 K": 59, "900 K": 110}, "doping_at_that_power_factor_per_cm3": {"300 K": 1e+21, "600 K": 1e+21, "900 K": 1e+21}, "seebeck_coefficient_at_that_power_factor_microvolt_per_K": {"300 K": -52, "600 K": -98, "900 K": -137}, "with_a_coefficient_of_at_least_100_microvolt_per_K": {"highest_power_factor_over_relaxation_time_1e10_W_per_m_K2_s": {"300 K": 7.0, "600 K": 57}, "doping_at_that_power_factor_per_cm3": {"300 K": 4e+19, "600 K": 9e+20}, "seebeck_coefficient_at_that_power_factor_microvolt_per_K": {"300 K": -141, "600 K": -101}}, "gap_of_these_bands_eV": 1.22}, "ground_state": {"method": "r²SCAN", "program": "dft", "energy_above_hull_meV_per_atom": 0, "magnetic_order": "none"}, "notes_on_the_results": {"notes": ["The bands are r²SCAN's, corrected by a fit to HSE06's own levels at 40 k-points. Near the edges the fit misses a point that is left out of it by about 2 meV, on average.", "The bands have a gap of 1.22 eV, against a gap of 0.88 eV in r²SCAN with spin–orbit coupling.", "Within 0.3 eV of their bottom, the conduction bands have minima at a point near k = (0, 0, 0.72) (2 valleys), at the zone-boundary point k = (0.5, 0.5, 0) (2 valleys, 0.17 eV higher), at the zone-boundary point k = (0.5, 0.5, 0) (2 valleys, 0.23 eV higher) and at Γ (one valley, 0.24 eV higher). Here k is in the reciprocal axes of the conventional cell. Valleys with a barrier of under 15 meV between them count as one. Where two bands cross, the interpolation can make the crossing look like a valley.", "The sums count the calculated bands' states within 1.2 eV of the band edges, with BoltzTraP2's limit on the Fermi function's argument (fd._FD_XMAX) set to 60. For the second set, our script finds the mean squared velocity at each energy in bins of 0.005 meV, on up to eight randomly shifted k-meshes.", "BoltzTraP2 interpolated the bands from 254 k-points that symmetry leaves distinct, and misses further points near the edges by about 2 meV. As a check, the sums were repeated with those further points in the interpolation, with other random shifts. That changes the given tables of Seebeck coefficients and conductivities by 2% or less, with a coefficient's size taken as at least 86 μV/K and at most 500.", "The undoped values hang on the gap, and the coefficient above all on the assumption that electrons and holes have the same relaxation time. At 600 and 900 K the two sets disagree even in its sign, so the bands alone don't settle it. At 600 and 900 K they hold only for a perfect crystal, since a real one's defects can outnumber so few carriers. At 300 K so few carriers cross the gap that they aren't given.", "The highest power factor is sought among the dopings of 10¹⁷ to 10²¹ per cm³ that give the coefficient the carriers' own sign, and leave the Fermi level within 0.5 eV of the gap. At 300, 600 and 900 K it is still rising at one of those limits. At 300 and 600 K its coefficient is under 100 μV/K in size, so the carriers' own conduction of heat would leave a poor thermoelectric.", "The remaining notes are on the crystal's structure and ground state.", "At its size, the gap in r²SCAN is typically 20 to 40% too narrow, by our tests, and can be under half the real one."]}, "run_times": {"this_property": ["r²SCAN+SOC single point with band energies, 4 runs (8 atoms, 75 k-points): from 12 s (bands at 27 k-points) to 39 s (bands at 119 k-points) on 16 vCPUs (AMD EPYC), summing to 94 s.", "r²SCAN+SOC single point with band energies, 3 runs (8 atoms, 75 k-points): from 23 s (bands at 9 k-points) to 24 s (bands at 5 k-points) on 4 vCPUs (AMD EPYC), summing to 71 s.", "Gaussian-process model of a hybrid's correction to the bands, 3 runs: 1 s each on 4 vCPUs (AMD EPYC), summing to 3 s.", "HSE06+SOC single point with band energies, 2 runs (8 atoms, 3×3×3 k-mesh, light settings): 2.0 min (bands at 15 k-points) and 3.0 min (bands at 19 k-points) on 16 vCPUs (AMD EPYC).", "BoltzTraP2, band interpolation and Boltzmann transport, 2 runs (8 atoms, 16 bands): 22 s (254 irreducible k-points) and 29 s (286 irreducible k-points) on 4 vCPUs (AMD EPYC).", "BoltzTraP2, band interpolation and search for valleys (8 atoms, 16 bands, 254 irreducible k-points): 9 s on 4 vCPUs (AMD EPYC).", "Together these used 1.9 vCPU-hours."]}}